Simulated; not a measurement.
{"fragment": "Rh(C2H4)2(acac)", "formula": "RhC9H15O2", "abbreviations": {"acac": "acetylacetonate, C5H7O2"}, "face": "Rh(211)", "about": "Part of a network of reactions for the thermal atomic layer deposition of Rh on itself. The slab was cut from the crystal at rev-vdW-DF2's lattice (a = 3.811 Å), and is 8.4 Å thick, with its lowest 50% of atoms held. It has (111) terraces three atoms wide, between (100) steps. In rev-vdW-DF2's tests of this slab with Cl, CO and an adatom, a finer k-mesh than the energies' moved an energy of adsorption by up to 0.02 eV (1.3%), a wider cell (where the site was the same) by 0.006 eV (0.4%), and more held layers by 0.03 eV (1.7%), where the percentages are of those energies' mean size. The clean slab has no moment in rev-vdW-DF2, but r²SCAN+rVV10 has a magnetic state that is 2 meV an atom lower, which isn't used.", "method": "Plane-wave PAW DFT. rev-vdW-DF2 made the structures and vibrations, from starts that learned potentials proposed, and r²SCAN+rVV10, optB88-vdW and RPBE are single points on those structures. optB88-vdW is close kin to rev-vdW-DF2, so their agreement shows little, and RPBE has no dispersion, so it binds large fragments too weakly. A star marks what is adsorbed. Each fragment is alone in its cell on a clean face, where a film that grows is crowded and rough. Energies are electronic, with no zero-point energy unless they say so. The slab is Rh120, with its lowest 60 atoms held, in a cell of 1.78 nm² by 25 Å, with a dipole correction. Its k-mesh is 2×2 shifted for structures and 2×2 shifted for energies, which are extrapolated from a Gaussian smearing of 0.2 eV. Each energy had a search for lower electronic states. rev-vdW-DF2's also tested for a magnet, and the other methods have spin only where it found one. Free molecules and solids were relaxed in rev-vdW-DF2 too, in cells and meshes of their own, and each method has one cutoff for them and the slab. Atoms count as bonded within 1.22 times the sum of their covalent radii plus 0.1 Å, and hollows of different stacking aren't told apart. Wavenumbers are with the slab held still, so by the reduced mass the stretch of a bond to one of its atoms is too low, by up to about half where that atom is much the lighter.", "search": "The learned potential PET-MAD relaxed 112 starts, which were made by bringing the free molecule down onto the face, and as that could put its centre on the slab, 72 more that were docked. It then tried 96 changes to the lowest. Another learned potential relaxed 144 more starts. DFT relaxed 4 of the proposed structures.", "known_errors": ["Against 9 binding energies of H, O and small molecules on Ru, Rh and Ir, derived from measurements, the mean absolute error was 0.33 eV (29% of the mean size) in rev-vdW-DF2, 0.49 (43%) in r²SCAN+rVV10, 0.33 (29%) in optB88-vdW and 0.29 (25%) in RPBE. In rev-vdW-DF2, all of them were too strong. RPBE's error is mostly that of NH₃ and two alkanes, which it binds too weakly or not at all. In rev-vdW-DF2, 7 differences between them of over 0.2 eV (0.61 on average) were 25% off, and 100% had the right sign. So rev-vdW-DF2 missed our pass mark (0.2 eV and 25%, with differences under 50% off and 85% right in sign). Trends between faces are barely tested. No measured case had a halogen, a precursor or a large ligand, or was on Mo or a compound.", "In all 26 whole reactions that were checked against tabulated enthalpies (of metal halides, carbonyls and RuO₄), all four methods put the way from the gaseous precursor to the film too far uphill, by a mean 1.6 to 1.9 eV a molecule (47% to 57% of the mean size). Their spread doesn't show this error, and how it's shared among the steps is unknown.", "A random 75 early fragments were searched again, about three times as hard and from another seed. In rev-vdW-DF2 that found a state over 0.1 eV lower (3% of a mean formation energy) in 6 of them, by at most 0.8 eV. The larger ones among them had had about 50 to 65 starts on PET-MAD, where later ones have 112."], "first_starts_that_became_something_else_on_PET-MAD": {"Rh(CH2CH)(C2H4)(acac)* + H*": 3}, "adsorption_energy_eV": {"reaction": "Rh(C2H4)2(acac)(g) → Rh(C2H4)2(acac)*", "rev-vdW-DF2": -2.76, "r²SCAN+rVV10": -3.37, "optB88-vdW": -2.76, "RPBE": -0.04, "range": "3.33 eV, 149% of their mean size (0.61 eV without RPBE)", "signs": "agree"}, "formation_energy_eV": {"reaction": "Rh(solid) + 9 CH4(g) + 2 H2O(g) → Rh(C2H4)2(acac)* + 12.5 H2(g)", "rev-vdW-DF2": 7.33, "r²SCAN+rVV10": 7.77, "optB88-vdW": 7.07, "RPBE": 11.23, "range": "4.16 eV, 50% of their mean size (0.70 eV without RPBE)", "signs": "agree"}, "desorption": {"about": "Whole, by detailed balance with an ideal gas, assuming that every collision sticks with no barrier, on 15 sites a nm². It may react sooner. The adsorbate's atoms vibrate harmonically on a rigid slab, with imaginary modes and those under 50 cm⁻¹ raised to that, which understates the entropy of what is loosely bound.", "°C": [200, 300, 400], "rev-vdW-DF2_zero_point_change_on_adsorbing_eV": -0.08, "free_energy_of_adsorption_at_10_Pa_eV": {"rev-vdW-DF2": [-1.29, -0.97, -0.65], "r²SCAN+rVV10": [-1.9, -1.58, -1.27], "optB88-vdW": [-1.29, -0.97, -0.66]}, "log10_rate_constant_per_s": {"rev-vdW-DF2": [-10.0, -4.9, -1.3], "r²SCAN+rVV10": [-16.5, -10.2, -5.9], "optB88-vdW": [-10.0, -4.9, -1.3], "range": [6.5, 5.3, 4.6]}, "unbound_at_this_structure_or_too_weakly_bound_for_a_rate_in": ["RPBE"]}, "in_rev-vdW-DF2": {"bonded": "Rh to 2 Rh; C to 1 Rh (×3); H to 1 Rh; O to 1 Rh (×2)", "bonds_to_the_slab_Å": {"Rh1–Rh(s)": [2.72, 2.87], "C8–Rh(s)": [2.28], "H10–Rh(s)": [1.84], "O19–Rh(s)": [2.22], "C20–Rh(s)": [2.19], "C22–Rh(s)": [2.26], "O27–Rh(s)": [2.07]}, "own_bonds_Å": {"Rh1–C2": 2.15, "Rh1–C5": 2.11, "C2–C5": 1.42, "Rh1–C8": 2.19, "C8–H10": 1.16, "Rh1–C11": 2.08, "C8–C11": 1.42, "C14–C18": 1.5, "Rh1–O19": 2.12, "C18–O19": 1.32, "C18–C20": 1.42, "C20–C22": 1.44, "C22–C23": 1.51, "Rh1–O27": 2.23, "C22–O27": 1.35}, "bader_charge_e": -0.26, "bader_charges_e": {"Rh1": 0.63, "C2": -0.08, "C5": -0.09, "C8": -0.18, "C11": -0.06, "C14": 0.01, "C18": 0.64, "O19": -1.06, "C20": -0.1, "C22": 0.54, "C23": 0.03, "O27": -1.02}, "work_function_eV": {"clean": 5.14, "with_it": 4.3}, "d_band_centre_of_the_bonded_atoms_when_clean_eV": -1.71, "largest_move_of_a_slab_atom_Å": 0.11, "wavenumbers_cm-1": "47 55 65 77 101 115 124 140 149 163 171 190 197 218 222 246 270 284 299 349 359 374 390 406 471 481 490 524 560 628 685 715 788 809 816 847 872 884 895 939 960 965 984 986 998 1000 1061 1112 1177 1181 1186 1208 1258 1297 1309 1339 1348 1352 1401 1409 1412 1413 1420 1441 1442 1472 2271 2904 2918 2966 2971 2983 3013 3024 3029 3034 3043 3061 3062 3097 3114", "poses_and_their_eV_above_it_on_the_structures_mesh": [["Rh to 2 Rh; C to 1 Rh (×3); H to 1 Rh; O to 1 Rh (×2)", 0.0], ["Rh to 2 Rh; C to 1 Rh (×3); H to 1 Rh; O to 1 Rh", 0.04], ["Rh to 1 Rh; C to 1 Rh (×3); O to 1 Rh (×2)", 0.1], ["Rh to 2 Rh; C to 1 Rh (×3); O to 1 Rh (×2)", 0.15]], "structure_Å": "Rh1 0.00 0.00 2.05; C2 -1.55 -0.22 3.51; H3 -1.21 -0.58 4.48; H4 -2.12 0.71 3.55; C5 -1.75 -1.11 2.43; H6 -1.56 -2.18 2.55; H7 -2.49 -0.88 1.66; C8 1.22 -1.81 2.22; H9 0.63 -2.73 2.19; H10 2.31 -1.92 1.84; C11 1.19 -1.03 3.41; H12 0.64 -1.42 4.27; H13 2.02 -0.37 3.65; C14 -2.17 3.69 2.31; H15 -1.98 4.77 2.31; H16 -3.01 3.46 1.63; H17 -2.48 3.38 3.33; C18 -0.95 2.89 1.94; O19 -1.21 1.67 1.53; C20 0.34 3.43 2.21; H21 0.35 4.42 2.68; C22 1.61 2.77 2.06; C23 2.87 3.46 2.52; H24 3.08 3.18 3.57; H25 2.80 4.55 2.44; H26 3.72 3.12 1.91; O27 1.71 1.43 2.02; Rh(s) -0.45 -0.79 -0.68; Rh(s) 1.51 0.98 0.01; Rh(s) 1.94 -1.69 0.05; Rh(s) -1.00 1.84 -0.67; Rh(s) 0.88 3.63 0.11"}, "run_times": ["a search for a fragment's poses with the learned potential PET-MAD (147 atoms): 2,095 s on 16 vCPUs (AMD EPYC).", "relaxations with a learned potential, and not DFT (147 atoms): 39 s on one shared H100.", "rev-vdW-DF2 relaxation of a slab, 5 runs (120 to 147 atoms): 124 to 2,485 s each on 16 vCPUs (AMD EPYC, Intel Xeon).", "rev-vdW-DF2 single point on a slab, with a search for lower electronic states, 4 runs (120 to 147 atoms): 351 to 1,264 s each on 16 vCPUs (Intel Xeon).", "r²SCAN+rVV10 single point on a slab, with a search for lower electronic states, 2 runs (120 to 147 atoms): 295 to 336 s each on 16 vCPUs (AMD EPYC, Intel Xeon).", "optB88-vdW single point on a slab, with a search for lower electronic states, 2 runs (120 to 147 atoms): 85 to 272 s each on 16 vCPUs (AMD EPYC, Intel Xeon).", "RPBE single point on a slab, with a search for lower electronic states, 2 runs (120 to 147 atoms): 174 to 473 s each on 16 vCPUs (Intel Xeon).", "rev-vdW-DF2 force constants of an adsorbate by finite differences in the DFT code, 5 runs (147 atoms): 1,426 to 5,689 s each on 16 vCPUs (AMD EPYC, Intel Xeon)."]}